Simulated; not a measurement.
{"subject": "Diffusion of one Mo adatom on Co(0001) under 3% of biaxial compression", "series": ["Adatoms on Co(0001) under 3% of biaxial compression, in which the adatom changes", "Mo adatoms on Co(0001), under strain, in which the biaxial strain changes"], "substrate": "The cell has Co₆₄ and one adatom, in 9.76 × 9.76 Å at 60°, and is 22.0 Å high. It was cut from the hcp crystal (a = 2.516 Å in RPBE, and r²SCAN+rVV10's c/a of 1.626), with close-packed rows along x, and its lowest 32 atoms are held. In RPBE the slab's moments of over 0.3 μB are all parallel. The clean slab was relaxed in each semilocal method, also from one random shake, which found nothing lower by over 0.02 eV. No other reconstruction was tried, whatever the real face does.", "method": {"RPBE": "Plane-wave PAW in the DFT code, with a cutoff of 420 eV (the middle of a smooth one), 3 × 3 k-points centred on Γ, Gaussian smearing of 0.15 eV extrapolated to zero, and a dipole correction. Spin is collinear, with a free moment. Each site and saddle is converged to 0.03 eV/Å on DFT's own forces, and each saddle's DFT curvature along its path is negative or nearly zero, unless a doubt says otherwise. Forces had an SCF tolerance of 1e-6 eV an atom, which is looser than the default. Each energy had the default, and the program's search for lower electronic states. In a magnetic slab that search keeps the order of the slab's moments.", "r²SCAN+rVV10": "Converged in the same way at its own lattice constant (-2.1%), with a cutoff of 510 eV. Its points began at RPBE's, and it had no search of its own for other sites or paths.", "search": "The learned potential PET-OMat-S v1.0.0, corrected to this case's 14 RPBE points, proposed the structures. From 6 unlike places it found 2 sites and traced 2 paths between sites, and 4 exchanges with one surface atom, of which DFT followed the lowest if it came within about 0.6 eV of the hops. Every energy here is DFT's, but which sites a saddle joins, and the stability of each point in other directions, rest on that corrected potential. An exchange that DFT didn't follow can still end far below the adatom's lowest site.", "left_out": "The energies have no zero-point or thermal part, and no spin–orbit coupling. The cell is neutral, and the surface has no defects but those named."}, "known_errors": ["No measurement on a strained, capped, alloyed or partly covered metal was compared. Against 87 measured barriers on flat faces, mostly of metals, r²SCAN+rVV10's median error is 26% (0.08 eV), more often too high than too low, which misses our mark of 20%. Between cases that share an adatom or a substrate and differ by over 0.1 eV, it has the right order in 169 of 186 pairs, with a mean error of 47% of the mean difference. The measurements have errors too, and those of different laboratories sometimes differ severalfold. On the 67 that all three have, the median errors are 25% in r²SCAN+rVV10, 26% in PBEsol and 19% in RPBE.", "Against 26 measured adsorption energies of metal atoms, nearly all on metals, r²SCAN+rVV10's median error is 26% (0.53 eV; always guessing the measured median gives 15%), and it binds too strongly in 21. That misses our mark of 10%.", "A harder search from other starts, begun on another potential, was made for 24 random cases of this sort. It changed none of 31 barriers by over 0.03 eV, and 2 more had a value in only one of the searches. Rearranged structures are only met by chance, and it met one over 0.1 eV below the usual search's lowest in 1 of those cases. In one its lowest site was 1.6 eV (20%) higher.", "In 15 random cases on flat metals, two more layers with a finer k-mesh and more vacuum changed barriers by a mean of 0.01 eV (2% of their mean size) and at most 0.03 eV, and adsorption energies by a mean of 0.04 eV (1% or less of their mean size) and at most 0.14 eV. In 1 case the larger cell gave no barrier. In one more the two cells' lowest sites were unlike structures, 2.8 eV apart.", "In 11 random cases on flat metals, a wider cell changed barriers by a mean of 0.01 eV (3% of their mean size) and at most 0.07 eV, and adsorption energies by a mean of 0.04 eV (1% of their mean size) and at most 0.11 eV. In one more the two cells' lowest sites were unlike structures, 1.1 eV apart."], "meanings": "An adsorption energy is from the clean slab and the free atom, and is negative where the atom binds. A barrier for hopping is the highest saddle on the lowest route that was found from the adatom's lowest site to a copy of it, less that site's energy. A structure counts as rearranged, and not as a site, if an atom of the slab has left its place, or if the adatom lies over 2 Å below where it would touch the slab from above (by covalent radii).", "energies_eV": {"barrier for hopping, in the easiest direction": {"RPBE": 0.269, "r²SCAN+rVV10": 0.169}, "adsorption energy": {"RPBE": -3.305, "r²SCAN+rVV10": -3.384}}, "rates_per_second": {"about": "At 25, 100, 250 and 400 °C, for crossing one copy of that saddle from the site that its barrier counts from, by transition-state theory with no tunnelling or recrossing. Every method takes RPBE's prefactors, which treat the adatom alone, on a held slab, as a quantum harmonic oscillator. The prefactors haven't been checked against measurements, and an error of 0.1 eV in a barrier changes a rate 49-fold at 25 °C and 5.6-fold at 400 °C.", "hopping, in the easiest direction": {"prefactor": "3.2e12, 3.2e12, 3.1e12, 3.1e12 (from vibrations of 3.1, 3.1 and 6.6 THz at the site, and 3.3 and 6.1 THz across the saddle)", "note": "The barrier is under 3 kT from 400 °C in r²SCAN+rVV10. The motion is then no longer by separate hops, and the rate is only a scale.", "RPBE": "9.0e7, 7.3e8, 8.0e9, 3.0e10", "r²SCAN+rVV10": "4.4e9, 1.6e10, 7.4e10, 1.7e11"}}, "routes_in_RPBE": {"barrier for hopping, in the easiest direction": "Routes of this height span the whole plane. On the corrected potential one of them has 2 moves, of 1.4 and 1.4 Å, and advances by (-1.2, -2.1) Å."}, "sites_and_saddles_in_RPBE": {"lowest site": {"place": "an hcp hollow (above an atom of the second layer)", "nearest_neighbours_A": "3 Co at 2.22", "height_over_the_clean_slab's_outermost_atom_A": 1.69, "most_displaced_atom_of_the_slab": "Co, by 0.08 Å", "adatom's_Bader_charge_e": 0.39, "adatom's_Hirshfeld_moment_muB_along_the_top_layer's": -0.89, "change_in_the_work_function_eV": -0.96, "atoms_around_the_adatom_A": "Mo 0.00 0.00 0.00; Co 1.28 -0.74 -1.65; Co 0.00 1.48 -1.65; Co -1.29 -0.74 -1.65; Co 2.43 1.41 -1.65; Co 0.00 -2.81 -1.65; Co -2.44 1.41 -1.65; Co 0.00 0.00 -3.70; Co 3.67 -0.71 -1.69; Co 1.22 3.53 -1.69; Co 2.44 -2.82 -1.69; Co -1.22 3.53 -1.69; Co -2.45 -2.82 -1.69; Co -3.67 -0.71 -1.69"}, "saddle of the hop": {"energy_over_the_lowest_site_eV": 0.269, "place": "0.3 Å from a bridge", "nearest_neighbours_A": "2 Co at 2.19, 1 Co at 2.42", "height_over_the_clean_slab's_outermost_atom_A": 1.72, "most_displaced_atom_of_the_slab": "Co, by 0.15 Å", "adatom's_Bader_charge_e": 0.37, "adatom's_Hirshfeld_moment_muB_along_the_top_layer's": -1.07, "change_in_the_work_function_eV": -0.95, "adatom's_rough_share_of_the_motion_along_the_path": 0.87, "atoms_around_the_adatom_A": "Mo 0.00 0.00 0.00; Co 1.31 0.26 -1.74; Co -1.31 0.26 -1.74; Co 0.00 -1.84 -1.57; Co 0.00 2.35 -1.63; Co -2.45 -1.86 -1.68; Co 2.45 -1.86 -1.69; Co 2.44 2.38 -1.71; Co -2.44 2.38 -1.71; Co 0.00 0.98 -3.74; Co 3.67 0.26 -1.73; Co -3.67 0.26 -1.73; Co -1.22 -1.15 -3.72; Co 1.22 -1.15 -3.72"}, "other site 1": {"energy_over_the_lowest_site_eV": 0.226, "place": "an fcc hollow (above no atom of the second layer)", "nearest_neighbours_A": "3 Co at 2.23", "height_over_the_clean_slab's_outermost_atom_A": 1.74, "most_displaced_atom_of_the_slab": "Co, by 0.09 Å", "adatom's_Bader_charge_e": 0.39, "adatom's_Hirshfeld_moment_muB_along_the_top_layer's": -1.0, "change_in_the_work_function_eV": -0.97, "atoms_around_the_adatom_A": "Mo 0.00 0.00 0.00; Co 1.27 0.73 -1.68; Co -1.27 0.73 -1.68; Co 0.00 -1.47 -1.68; Co 0.00 2.81 -1.70; Co 2.44 -1.41 -1.70; Co -2.44 -1.41 -1.70; Co 0.00 1.41 -3.75; Co 1.22 -0.71 -3.75; Co -1.22 -0.71 -3.75; Co 2.44 2.82 -1.75; Co -2.44 2.82 -1.75; Co 3.66 0.70 -1.75; Co -3.66 0.70 -1.75; Co 1.22 -3.52 -1.75; Co -1.22 -3.52 -1.75"}}, "clean_surface": {"work_function_eV": {"RPBE": 4.9, "r²SCAN+rVV10": 5.22}, "top_layer's_d_band_centre_from_the_Fermi_level_eV": {"RPBE": {"Co": -1.43}}, "largest_Hirshfeld_moment_of_an_atom_muB": {"RPBE": 1.69, "r²SCAN+rVV10": 1.81}}, "free_atom": {"moment_muB": {"RPBE": 6.0, "r²SCAN+rVV10": 6.0}}, "run_times": ["r²SCAN+rVV10 relaxation of a bulk metal in the DFT code (2 atoms): 14 s on 8 vCPUs (AMD EPYC).", "r²SCAN+rVV10 relaxation of a clean slab (64 atoms): 282 s on 16 vCPUs (AMD EPYC).", "RPBE relaxation of a bulk metal in the DFT code (2 atoms): 13 s on 8 vCPUs (AMD EPYC).", "RPBE relaxation of a clean slab, 2 runs (64 atoms): 45 to 402 s each on 16 vCPUs (Intel Xeon, Intel Xeon 6975P-C).", "search for sites and paths on the learned potential PET-OMat-S v1.0.0 (65 atoms): 116 s on 8 vCPUs (Intel Xeon).", "RPBE single points that steer the search in the DFT code, 2 runs (65 atoms): 223 to 323 s each on 16 vCPUs (AMD EPYC, Intel Xeon 6975P-C).", "search for sites and paths on the learned potential PET-OMat-S v1.0.0, corrected to the DFT points so far, 2 runs (65 atoms): 108 to 173 s each on 8 vCPUs (AMD EPYC).", "RPBE points that settle a minimum, and its search for lower states, in the DFT code, 2 runs (65 atoms): 263 to 480 s each on 16 vCPUs (AMD EPYC).", "RPBE points that settle a saddle, and its search for lower states, in the DFT code (65 atoms): 760 s on 16 vCPUs (Intel Xeon).", "RPBE single point of a clean slab, with the search for lower states, in the DFT code (64 atoms): 152 s on 16 vCPUs (AMD EPYC).", "RPBE states of a free atom in the DFT code (1 atoms): 9 s on 8 vCPUs (AMD EPYC).", "RPBE single points for the adatom's vibrations in the DFT code, 2 runs (65 atoms): 244 to 1,590 s each on 16 vCPUs (AMD EPYC, Intel Xeon).", "r²SCAN+rVV10 single point of a clean slab, with the search for lower states, in the DFT code (64 atoms): 862 s on 16 vCPUs (Intel Xeon).", "r²SCAN+rVV10 states of a free atom in the DFT code (1 atoms): 32 s on 8 vCPUs (AMD EPYC).", "r²SCAN+rVV10 points that settle a minimum, and its search for lower states, in the DFT code, 2 runs (65 atoms): 763 to 1,175 s each on 16 vCPUs (AMD EPYC, Intel Xeon).", "r²SCAN+rVV10 points that settle a saddle, and its search for lower states, in the DFT code (65 atoms): 1,379 s on 16 vCPUs (Intel Xeon)."]}